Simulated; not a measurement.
{"formula": "K3NpSn2S6", "space_group": "C2/m", "property": "Mössbauer parameters", "of": {"nucleus": "237Np"}, "method": {"name": "r²SCAN+rVV10", "program": "dft", "known_error": "In our tests its isomer shifts missed 6 measured ones by 6 mm/s on average, of a range of 92."}, "notes": ["The parameters are for atoms at rest. They are calculated with harder PAW data than usual. Velocities are for the γ ray of 59.54 keV. The coupling is eQVzz, for the ground level's tabulated quadrupole moment Q of +3886 mb (Stone, IAEA, INDC(NDS)-0833, 2021).", "The isomer shift is against NpAl₂, from the density at the nucleus by a straight line that is fitted to the measured shifts of 6 sites. So few sites, of which only one is in a metal, make the known error itself unsure. The one of Np(VI) was missed by 16 mm/s when it was left out of the fit. We haven't compared this nucleus's calculated couplings with measured ones.", "Spin–orbit coupling is left out, which can move the gradients at and beside Np and Sn. In our tests it moved some heavy elements' by next to nothing, and Bi's in Bi₂Se₃ by over half.", "The gradients are those of the magnetic state, whose order, uneven filling of the orbitals or slight distortion can give a site a gradient or an asymmetry that the structure's symmetry forbids.", "The remaining notes are on the crystal's structure and ground state.", "A partly filled 5f shell has several states in r²SCAN, and a calculation can end in one that is up to 0.1 eV per atom above the lowest, with another gap and another ranking of the magnetic orders.", "The ground state's moments on neptunium are the spins alone, without the orbital moments that spin–orbit coupling brings. The real moments on neptunium, and their order, may be quite different, or they may vanish.", "r²SCAN+rVV10 can give a metal moments that are too large, or that the real one lacks, and can choose the wrong order."], "structure": {"cell": {"a": 7.116, "b": 12.325, "c": 7.526, "beta": 108.33}, "sites": [["K", "2a", 0, 0, 0], ["K", "4g", 0, 0.3277, 0], ["Np", "2d", 0, 0.5, 0.5], ["Sn", "4h", 0, 0.1659, 0.5], ["S", "4i", 0.2478, 0, 0.704], ["S", "8j", 0.2277, 0.3397, 0.7026]], "relaxed_in": "r²SCAN+rVV10", "starting_structure": "a calculated one from the Alexandria database"}, "values": {"sites": {"Np": {"isomer_shift_mm_per_s": -5, "quadrupole_coupling_mm_per_s": null}}}, "ground_state": {"method": "r²SCAN+rVV10", "program": "dft", "energy_above_hull_meV_per_atom": 33, "magnetic_order": "antiferromagnetic"}, "notes_on_the_results": {"notes": ["At Np the calculation gives a quadrupole coupling eQVzz of +28.14 mm/s, from Vzz = +14.4 at 56° to its shortest bond (to S) and η = 0.06, with Vzz in 10²¹ V/m².", "No quadrupole coupling is given as a value, since the f shell may be partly filled, and this calculation can't be relied on for which of its orbitals are filled.", "No hyperfine field is given, since at Np it usually comes mostly from the 5f electrons' orbital moment, which needs spin–orbit coupling.", "The remaining notes are on the crystal's structure and ground state.", "The ground state's Fermi level lies about 0.5 eV below a gap of about 0.5 eV, with 2 holes between them for every 24 atoms. r²SCAN puts the filled 5f levels of neptunium too high and the empty ones too low, which can close a gap."]}, "run_times": {"this_property": ["r²SCAN+rVV10 single point with electric field gradients, 2 runs (24 atoms, spin-polarised, 800 eV cutoff): 5.9 min (144 k-points) and 25 min (336 k-points) on 32 vCPUs."]}}